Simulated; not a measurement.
{"series": "A molecule breaks one of a surface atom's bonds (the etchant: HCl; the proton's relay: H₂O; the surface: amorphous SiO₂ with 4.1 OH per nm²; the site: 1; the atom's end groups at first: Cl; the kind of bond: one to the solid; the earlier steps' gas: HCl)", "what_changes": "the number of earlier steps on that atom", "about": "These values are gathered from the members' own records, and the series may have further members that aren't given here. A pair of members is compared in the methods that have both. The methods disagree on it if two put it in opposite orders, each by more than any stated margin, and it's otherwise too close to tell if one is within that margin. Signs are counted likewise. A percentage is null where the mean size is within the margin. Agreement between methods doesn't show that they're right.", "quantities": [{"quantity": "the barrier from the lowest earlier minimum on the surface to the saddle, in eV", "methods_and_checks": ["Plane-wave PAW DFT on slabs in VASP 6.6.1, with no zero-point terms. A learned potential proposed the structures, r²SCAN+rVV10 converged them, and any other method is a single point on those. Where 17 saddles from the same search were set against experiments, mostly for small molecules on silicon and metals, r²SCAN+rVV10's energy from the gas was off by 0.38 eV on average (70% of their mean size), and too low in 16. Against seven measured activation energies of eliminations from silanes, halodisilanes and germanes in the gas, r²SCAN+rVV10 with zero-point terms was off by 0.18 eV on average (8%), and missed our mark on the changes between like reactions (0.28 eV off, or about 100% of their mean size). On those molecules ωB97M-V (7%) and CCSD(T) (5%) met our marks. The highest step of one atom's removal didn't predict the measured activation energies of eight whole etches of Si and SiO₂, and missed our mark. Three of those, all by halogens or their atoms, had a stage for which no path to a stable product was found, and the other five were off by 0.8 eV on average (about 80%). These checks, and any counts of repeated searches, are from calculations in our DFT code, another code. The quickest 26 of 28 steps that were searched afresh in both codes had the same sort of outcome, though in one a search found only a part of the path. Their r²SCAN+rVV10 barriers and other energies differed by a mean 0.018 eV (under 2%), and by at most 0.05 eV but for two reaction energies (0.13 and 0.28 eV), whose searches probably found different products. The other 2 weren't compared. RPBE has no dispersion term, so can put a state that dispersion binds, as it does a large adsorbed molecule, far too high. The methods' agreement is therefore also counted without it. A value “on a cluster” is a hybrid's on the slab, corrected to the named method on a cluster that is cut from it, and so isn't independent of that hybrid's."], "members": [{"member": "0, (*O)₃SiCl, bond to *O (a back bond)", "note": "Its own record lists a doubt.", "r²SCAN+rVV10": 1.14, "CCSD(T) on a cluster": 1.3, "HSE06-D3(BJ)": 1.17, "rev-vdW-DF2": 1.03, "RPBE": 1.35, "ωB97M-V on a cluster": 1.19}, {"member": "1, (*O)₂SiCl₂, bond to *O (a back bond)", "note": "Its own record lists a doubt. In its adsorbed complex a proton is shared or has passed to a base.", "r²SCAN+rVV10": 0.96, "CCSD(T) on a cluster": 1.08, "HSE06-D3(BJ)": 1.02, "rev-vdW-DF2": 0.91, "RPBE": 1.2, "ωB97M-V on a cluster": 0.98}, {"member": "2, (*O)SiCl₃, bond to *O (a back bond)", "note": "Its own record lists a doubt. In its adsorbed complex a proton is shared or has passed to a base.", "r²SCAN+rVV10": 1.29, "CCSD(T) on a cluster": 1.29, "HSE06-D3(BJ)": 1.31, "rev-vdW-DF2": 1.23, "RPBE": 1.69, "ωB97M-V on a cluster": 1.23}], "agreement": {"margin": 0.03, "all methods but CCSD(T) on a cluster and RPBE and ωB97M-V on a cluster": {"on_each_member's_sign": {"agree": 3, "disagree": 0}, "on_each_pair's_order": {"agree": 3, "disagree": 0}}, "all methods": {"on_each_member's_sign": {"agree": 3, "disagree": 0}, "on_each_pair's_order": {"agree": 2, "disagree": 0, "too_close_to_tell": 1}}, "HSE06-D3(BJ) against r²SCAN+rVV10": {"on_each_member's_sign": {"agree": 3, "disagree": 0}, "on_each_pair's_order": {"agree": 3, "disagree": 0}, "mean_difference": 0.0367, "mean_absolute_difference_as_percent_of_the_mean_size": 3.2, "mean_absolute_difference_in_changes_between_members_as_percent_of_their_mean_size": 12.1}, "rev-vdW-DF2 against r²SCAN+rVV10": {"on_each_member's_sign": {"agree": 3, "disagree": 0}, "on_each_pair's_order": {"agree": 3, "disagree": 0}, "mean_difference": -0.0733, "mean_absolute_difference_as_percent_of_the_mean_size": 6.5, "mean_absolute_difference_in_changes_between_members_as_percent_of_their_mean_size": 18.2}, "CCSD(T) on a cluster against r²SCAN+rVV10": {"on_each_member's_sign": {"agree": 3, "disagree": 0}, "on_each_pair's_order": {"agree": 2, "disagree": 0, "too_close_to_tell": 1}, "mean_difference": 0.0933, "mean_absolute_difference_as_percent_of_the_mean_size": 8.3, "mean_absolute_difference_in_changes_between_members_as_percent_of_their_mean_size": 48.5}, "RPBE against r²SCAN+rVV10": {"on_each_member's_sign": {"agree": 3, "disagree": 0}, "on_each_pair's_order": {"agree": 3, "disagree": 0}, "mean_difference": 0.283, "mean_absolute_difference_as_percent_of_the_mean_size": 25.1, "mean_absolute_difference_in_changes_between_members_as_percent_of_their_mean_size": 57.6}, "ωB97M-V on a cluster against r²SCAN+rVV10": {"on_each_member's_sign": {"agree": 3, "disagree": 0}, "on_each_pair's_order": {"agree": 3, "disagree": 0}, "mean_difference": 0.00333, "mean_absolute_difference_as_percent_of_the_mean_size": 3.8, "mean_absolute_difference_in_changes_between_members_as_percent_of_their_mean_size": 33.3}}}, {"quantity": "the largest rise on the whole way from the reactants to the products, any desorption included, in eV", "methods_and_checks": ["Plane-wave PAW DFT on slabs in VASP 6.6.1, with no zero-point terms. A learned potential proposed the structures, r²SCAN+rVV10 converged them, and any other method is a single point on those. Where 17 saddles from the same search were set against experiments, mostly for small molecules on silicon and metals, r²SCAN+rVV10's energy from the gas was off by 0.38 eV on average (70% of their mean size), and too low in 16. Against seven measured activation energies of eliminations from silanes, halodisilanes and germanes in the gas, r²SCAN+rVV10 with zero-point terms was off by 0.18 eV on average (8%), and missed our mark on the changes between like reactions (0.28 eV off, or about 100% of their mean size). On those molecules ωB97M-V (7%) and CCSD(T) (5%) met our marks. The highest step of one atom's removal didn't predict the measured activation energies of eight whole etches of Si and SiO₂, and missed our mark. Three of those, all by halogens or their atoms, had a stage for which no path to a stable product was found, and the other five were off by 0.8 eV on average (about 80%). These checks, and any counts of repeated searches, are from calculations in our DFT code, another code. The quickest 26 of 28 steps that were searched afresh in both codes had the same sort of outcome, though in one a search found only a part of the path. Their r²SCAN+rVV10 barriers and other energies differed by a mean 0.018 eV (under 2%), and by at most 0.05 eV but for two reaction energies (0.13 and 0.28 eV), whose searches probably found different products. The other 2 weren't compared. RPBE has no dispersion term, so can put a state that dispersion binds, as it does a large adsorbed molecule, far too high. The methods' agreement is therefore also counted without it. A value “on a cluster” is a hybrid's on the slab, corrected to the named method on a cluster that is cut from it, and so isn't independent of that hybrid's."], "members": [{"member": "0, (*O)₃SiCl, bond to *O (a back bond)", "note": "Its own record lists a doubt.", "r²SCAN+rVV10": 1.14, "CCSD(T) on a cluster": 1.3, "HSE06-D3(BJ)": 1.17, "rev-vdW-DF2": 1.03, "RPBE": 1.35, "ωB97M-V on a cluster": 1.19}, {"member": "1, (*O)₂SiCl₂, bond to *O (a back bond)", "note": "Its own record lists a doubt. In its adsorbed complex a proton is shared or has passed to a base. It includes the relay's own desorption.", "r²SCAN+rVV10": 1.13, "CCSD(T) on a cluster": 1.08, "HSE06-D3(BJ)": 1.07, "rev-vdW-DF2": 1.04, "RPBE": 1.2, "ωB97M-V on a cluster": 1.01}, {"member": "2, (*O)SiCl₃, bond to *O (a back bond)", "note": "Its own record lists a doubt. In its adsorbed complex a proton is shared or has passed to a base. It includes the relay's own desorption.", "r²SCAN+rVV10": 1.44, "CCSD(T) on a cluster": 1.29, "HSE06-D3(BJ)": 1.38, "rev-vdW-DF2": 1.29, "RPBE": 1.69, "ωB97M-V on a cluster": 1.3}], "agreement": {"margin": 0.03, "all methods but CCSD(T) on a cluster and RPBE and ωB97M-V on a cluster": {"on_each_member's_sign": {"agree": 3, "disagree": 0}, "on_each_pair's_order": {"agree": 2, "disagree": 0, "too_close_to_tell": 1}}, "all methods": {"on_each_member's_sign": {"agree": 3, "disagree": 0}, "on_each_pair's_order": {"agree": 1, "disagree": 0, "too_close_to_tell": 2}}, "HSE06-D3(BJ) against r²SCAN+rVV10": {"on_each_member's_sign": {"agree": 3, "disagree": 0}, "on_each_pair's_order": {"agree": 2, "disagree": 0, "too_close_to_tell": 1}, "mean_difference": -0.03, "mean_absolute_difference_as_percent_of_the_mean_size": 4.0, "mean_absolute_difference_in_changes_between_members_as_percent_of_their_mean_size": 29.0}, "rev-vdW-DF2 against r²SCAN+rVV10": {"on_each_member's_sign": {"agree": 3, "disagree": 0}, "on_each_pair's_order": {"agree": 2, "disagree": 0, "too_close_to_tell": 1}, "mean_difference": -0.117, "mean_absolute_difference_as_percent_of_the_mean_size": 9.4, "mean_absolute_difference_in_changes_between_members_as_percent_of_their_mean_size": 19.4}, "CCSD(T) on a cluster against r²SCAN+rVV10": {"on_each_member's_sign": {"agree": 3, "disagree": 0}, "on_each_pair's_order": {"agree": 1, "disagree": 0, "too_close_to_tell": 2}, "mean_difference": -0.0133, "mean_absolute_difference_as_percent_of_the_mean_size": 9.7, "mean_absolute_difference_in_changes_between_members_as_percent_of_their_mean_size": 100.0}, "RPBE against r²SCAN+rVV10": {"on_each_member's_sign": {"agree": 3, "disagree": 0}, "on_each_pair's_order": {"agree": 2, "disagree": 0, "too_close_to_tell": 1}, "mean_difference": 0.177, "mean_absolute_difference_as_percent_of_the_mean_size": 14.3, "mean_absolute_difference_in_changes_between_members_as_percent_of_their_mean_size": 58.1}, "ωB97M-V on a cluster against r²SCAN+rVV10": {"on_each_member's_sign": {"agree": 3, "disagree": 0}, "on_each_pair's_order": {"agree": 2, "disagree": 0, "too_close_to_tell": 1}, "mean_difference": -0.07, "mean_absolute_difference_as_percent_of_the_mean_size": 8.4, "mean_absolute_difference_in_changes_between_members_as_percent_of_their_mean_size": 61.3}}}, {"quantity": "the saddle's energy from the gas, in eV", "methods_and_checks": ["Plane-wave PAW DFT on slabs in VASP 6.6.1, with no zero-point terms. A learned potential proposed the structures, r²SCAN+rVV10 converged them, and any other method is a single point on those. Where 17 saddles from the same search were set against experiments, mostly for small molecules on silicon and metals, r²SCAN+rVV10's energy from the gas was off by 0.38 eV on average (70% of their mean size), and too low in 16. Against seven measured activation energies of eliminations from silanes, halodisilanes and germanes in the gas, r²SCAN+rVV10 with zero-point terms was off by 0.18 eV on average (8%), and missed our mark on the changes between like reactions (0.28 eV off, or about 100% of their mean size). On those molecules ωB97M-V (7%) and CCSD(T) (5%) met our marks. The highest step of one atom's removal didn't predict the measured activation energies of eight whole etches of Si and SiO₂, and missed our mark. Three of those, all by halogens or their atoms, had a stage for which no path to a stable product was found, and the other five were off by 0.8 eV on average (about 80%). These checks, and any counts of repeated searches, are from calculations in our DFT code, another code. The quickest 26 of 28 steps that were searched afresh in both codes had the same sort of outcome, though in one a search found only a part of the path. Their r²SCAN+rVV10 barriers and other energies differed by a mean 0.018 eV (under 2%), and by at most 0.05 eV but for two reaction energies (0.13 and 0.28 eV), whose searches probably found different products. The other 2 weren't compared. RPBE has no dispersion term, so can put a state that dispersion binds, as it does a large adsorbed molecule, far too high. The methods' agreement is therefore also counted without it. A value “on a cluster” is a hybrid's on the slab, corrected to the named method on a cluster that is cut from it, and so isn't independent of that hybrid's."], "members": [{"member": "0, (*O)₃SiCl, bond to *O (a back bond)", "note": "Its own record lists a doubt.", "r²SCAN+rVV10": 0.0, "CCSD(T) on a cluster": 0.42, "HSE06-D3(BJ)": 0.13, "rev-vdW-DF2": -0.01, "RPBE": 1.07, "ωB97M-V on a cluster": 0.25}, {"member": "1, (*O)₂SiCl₂, bond to *O (a back bond)", "note": "Its own record lists a doubt. In its adsorbed complex a proton is shared or has passed to a base.", "r²SCAN+rVV10": -0.31, "CCSD(T) on a cluster": 0.09, "HSE06-D3(BJ)": -0.19, "rev-vdW-DF2": -0.31, "RPBE": 0.81, "ωB97M-V on a cluster": -0.1}, {"member": "2, (*O)SiCl₃, bond to *O (a back bond)", "note": "Its own record lists a doubt. In its adsorbed complex a proton is shared or has passed to a base.", "r²SCAN+rVV10": 0.1, "CCSD(T) on a cluster": 0.44, "HSE06-D3(BJ)": 0.22, "rev-vdW-DF2": 0.13, "RPBE": 1.31, "ωB97M-V on a cluster": 0.28}], "agreement": {"margin": 0.03, "all methods but CCSD(T) on a cluster and RPBE and ωB97M-V on a cluster": {"on_each_member's_sign": {"agree": 2, "disagree": 0, "too_close_to_tell": 1}, "on_each_pair's_order": {"agree": 3, "disagree": 0}}, "all methods": {"on_each_member's_sign": {"agree": 1, "disagree": 1, "too_close_to_tell": 1}, "on_each_pair's_order": {"agree": 2, "disagree": 0, "too_close_to_tell": 1}}, "HSE06-D3(BJ) against r²SCAN+rVV10": {"on_each_member's_sign": {"agree": 2, "disagree": 0, "too_close_to_tell": 1}, "on_each_pair's_order": {"agree": 3, "disagree": 0}, "mean_difference": 0.123, "mean_absolute_difference_as_percent_of_the_mean_size": 90.2, "mean_absolute_difference_in_changes_between_members_as_percent_of_their_mean_size": 2.4}, "rev-vdW-DF2 against r²SCAN+rVV10": {"on_each_member's_sign": {"agree": 2, "disagree": 0, "too_close_to_tell": 1}, "on_each_pair's_order": {"agree": 3, "disagree": 0}, "mean_difference": 0.00667, "mean_absolute_difference_as_percent_of_the_mean_size": 9.8, "mean_absolute_difference_in_changes_between_members_as_percent_of_their_mean_size": 9.8}, "CCSD(T) on a cluster against r²SCAN+rVV10": {"on_each_member's_sign": {"agree": 1, "disagree": 1, "too_close_to_tell": 1}, "on_each_pair's_order": {"agree": 2, "disagree": 0, "too_close_to_tell": 1}, "mean_difference": 0.387, "mean_absolute_difference_as_percent_of_the_mean_size": 282.9, "mean_absolute_difference_in_changes_between_members_as_percent_of_their_mean_size": 19.5}, "RPBE against r²SCAN+rVV10": {"on_each_member's_sign": {"agree": 1, "disagree": 1, "too_close_to_tell": 1}, "on_each_pair's_order": {"agree": 3, "disagree": 0}, "mean_difference": 1.13, "mean_absolute_difference_as_percent_of_the_mean_size": 829.3, "mean_absolute_difference_in_changes_between_members_as_percent_of_their_mean_size": 34.1}, "ωB97M-V on a cluster against r²SCAN+rVV10": {"on_each_member's_sign": {"agree": 2, "disagree": 0, "too_close_to_tell": 1}, "on_each_pair's_order": {"agree": 2, "disagree": 0, "too_close_to_tell": 1}, "mean_difference": 0.213, "mean_absolute_difference_as_percent_of_the_mean_size": 156.1, "mean_absolute_difference_in_changes_between_members_as_percent_of_their_mean_size": 17.1}}}, {"quantity": "the adsorption energy, in eV", "methods_and_checks": ["Plane-wave PAW DFT on slabs in VASP 6.6.1, with no zero-point terms. A learned potential proposed the structures, r²SCAN+rVV10 converged them, and any other method is a single point on those. Where 17 saddles from the same search were set against experiments, mostly for small molecules on silicon and metals, r²SCAN+rVV10's energy from the gas was off by 0.38 eV on average (70% of their mean size), and too low in 16. Against seven measured activation energies of eliminations from silanes, halodisilanes and germanes in the gas, r²SCAN+rVV10 with zero-point terms was off by 0.18 eV on average (8%), and missed our mark on the changes between like reactions (0.28 eV off, or about 100% of their mean size). On those molecules ωB97M-V (7%) and CCSD(T) (5%) met our marks. The highest step of one atom's removal didn't predict the measured activation energies of eight whole etches of Si and SiO₂, and missed our mark. Three of those, all by halogens or their atoms, had a stage for which no path to a stable product was found, and the other five were off by 0.8 eV on average (about 80%). These checks, and any counts of repeated searches, are from calculations in our DFT code, another code. The quickest 26 of 28 steps that were searched afresh in both codes had the same sort of outcome, though in one a search found only a part of the path. Their r²SCAN+rVV10 barriers and other energies differed by a mean 0.018 eV (under 2%), and by at most 0.05 eV but for two reaction energies (0.13 and 0.28 eV), whose searches probably found different products. The other 2 weren't compared. RPBE has no dispersion term, so can put a state that dispersion binds, as it does a large adsorbed molecule, far too high. The methods' agreement is therefore also counted without it. A value “on a cluster” is a hybrid's on the slab, corrected to the named method on a cluster that is cut from it, and so isn't independent of that hybrid's."], "members": [{"member": "0, (*O)₃SiCl, bond to *O (a back bond)", "note": "Its own record lists a doubt.", "r²SCAN+rVV10": -1.14, "CCSD(T) on a cluster": -0.88, "HSE06-D3(BJ)": -1.04, "rev-vdW-DF2": -1.05, "RPBE": -0.28, "ωB97M-V on a cluster": -0.94}, {"member": "1, (*O)₂SiCl₂, bond to *O (a back bond)", "note": "Its own record lists a doubt. In its adsorbed complex a proton is shared or has passed to a base.", "r²SCAN+rVV10": -1.27, "CCSD(T) on a cluster": -0.99, "HSE06-D3(BJ)": -1.2, "rev-vdW-DF2": -1.22, "RPBE": -0.38, "ωB97M-V on a cluster": -1.08}, {"member": "2, (*O)SiCl₃, bond to *O (a back bond)", "note": "Its own record lists a doubt. In its adsorbed complex a proton is shared or has passed to a base.", "r²SCAN+rVV10": -1.19, "CCSD(T) on a cluster": -0.85, "HSE06-D3(BJ)": -1.09, "rev-vdW-DF2": -1.1, "RPBE": -0.38, "ωB97M-V on a cluster": -0.95}], "agreement": {"margin": 0.03, "all methods but CCSD(T) on a cluster and RPBE and ωB97M-V on a cluster": {"on_each_member's_sign": {"agree": 3, "disagree": 0}, "on_each_pair's_order": {"agree": 3, "disagree": 0}}, "all methods": {"on_each_member's_sign": {"agree": 3, "disagree": 0}, "on_each_pair's_order": {"agree": 1, "disagree": 0, "too_close_to_tell": 2}}, "HSE06-D3(BJ) against r²SCAN+rVV10": {"on_each_member's_sign": {"agree": 3, "disagree": 0}, "on_each_pair's_order": {"agree": 3, "disagree": 0}, "mean_difference": 0.09, "mean_absolute_difference_as_percent_of_the_mean_size": 7.5, "mean_absolute_difference_in_changes_between_members_as_percent_of_their_mean_size": 23.1}, "rev-vdW-DF2 against r²SCAN+rVV10": {"on_each_member's_sign": {"agree": 3, "disagree": 0}, "on_each_pair's_order": {"agree": 3, "disagree": 0}, "mean_difference": 0.0767, "mean_absolute_difference_as_percent_of_the_mean_size": 6.4, "mean_absolute_difference_in_changes_between_members_as_percent_of_their_mean_size": 30.8}, "CCSD(T) on a cluster against r²SCAN+rVV10": {"on_each_member's_sign": {"agree": 3, "disagree": 0}, "on_each_pair's_order": {"agree": 2, "disagree": 0, "too_close_to_tell": 1}, "mean_difference": 0.293, "mean_absolute_difference_as_percent_of_the_mean_size": 24.4, "mean_absolute_difference_in_changes_between_members_as_percent_of_their_mean_size": 61.5}, "RPBE against r²SCAN+rVV10": {"on_each_member's_sign": {"agree": 3, "disagree": 0}, "on_each_pair's_order": {"agree": 2, "disagree": 0, "too_close_to_tell": 1}, "mean_difference": 0.853, "mean_absolute_difference_as_percent_of_the_mean_size": 71.1, "mean_absolute_difference_in_changes_between_members_as_percent_of_their_mean_size": 61.5}, "ωB97M-V on a cluster against r²SCAN+rVV10": {"on_each_member's_sign": {"agree": 3, "disagree": 0}, "on_each_pair's_order": {"agree": 2, "disagree": 0, "too_close_to_tell": 1}, "mean_difference": 0.21, "mean_absolute_difference_as_percent_of_the_mean_size": 17.5, "mean_absolute_difference_in_changes_between_members_as_percent_of_their_mean_size": 38.5}}}, {"quantity": "the reaction energy, in eV", "methods_and_checks": ["Plane-wave PAW DFT on slabs in VASP 6.6.1, with no zero-point terms. A learned potential proposed the structures, r²SCAN+rVV10 converged them, and any other method is a single point on those. Where 17 saddles from the same search were set against experiments, mostly for small molecules on silicon and metals, r²SCAN+rVV10's energy from the gas was off by 0.38 eV on average (70% of their mean size), and too low in 16. Against seven measured activation energies of eliminations from silanes, halodisilanes and germanes in the gas, r²SCAN+rVV10 with zero-point terms was off by 0.18 eV on average (8%), and missed our mark on the changes between like reactions (0.28 eV off, or about 100% of their mean size). On those molecules ωB97M-V (7%) and CCSD(T) (5%) met our marks. The highest step of one atom's removal didn't predict the measured activation energies of eight whole etches of Si and SiO₂, and missed our mark. Three of those, all by halogens or their atoms, had a stage for which no path to a stable product was found, and the other five were off by 0.8 eV on average (about 80%). These checks, and any counts of repeated searches, are from calculations in our DFT code, another code. The quickest 26 of 28 steps that were searched afresh in both codes had the same sort of outcome, though in one a search found only a part of the path. Their r²SCAN+rVV10 barriers and other energies differed by a mean 0.018 eV (under 2%), and by at most 0.05 eV but for two reaction energies (0.13 and 0.28 eV), whose searches probably found different products. The other 2 weren't compared. RPBE has no dispersion term, so can put a state that dispersion binds, as it does a large adsorbed molecule, far too high. The methods' agreement is therefore also counted without it. A value “on a cluster” is a hybrid's on the slab, corrected to the named method on a cluster that is cut from it, and so isn't independent of that hybrid's."], "members": [{"member": "0, (*O)₃SiCl, bond to *O (a back bond)", "note": "Its own record lists a doubt. It's to the lowest product found. The path's own is -0.89 eV in r²SCAN+rVV10.", "r²SCAN+rVV10": -0.95, "HSE06-D3(BJ)": -0.98, "rev-vdW-DF2": -0.93, "RPBE": -0.96}, {"member": "1, (*O)₂SiCl₂, bond to *O (a back bond)", "note": "Its own record lists a doubt. In its adsorbed complex a proton is shared or has passed to a base.", "r²SCAN+rVV10": -0.14, "CCSD(T) on a cluster": 0.0, "HSE06-D3(BJ)": -0.13, "rev-vdW-DF2": -0.17, "RPBE": -0.04, "ωB97M-V on a cluster": -0.07}, {"member": "2, (*O)SiCl₃, bond to *O (a back bond)", "note": "Its own record lists a doubt. In its adsorbed complex a proton is shared or has passed to a base.", "r²SCAN+rVV10": 0.25, "CCSD(T) on a cluster": 0.4, "HSE06-D3(BJ)": 0.29, "rev-vdW-DF2": 0.2, "RPBE": -0.12, "ωB97M-V on a cluster": 0.35}], "agreement": {"margin": 0.03, "all methods but RPBE and CCSD(T) on a cluster and ωB97M-V on a cluster": {"on_each_member's_sign": {"agree": 3, "disagree": 0}, "on_each_pair's_order": {"agree": 3, "disagree": 0}}, "all methods": {"on_each_member's_sign": {"agree": 1, "disagree": 1, "too_close_to_tell": 1}, "on_each_pair's_order": {"agree": 2, "disagree": 1}}, "HSE06-D3(BJ) against r²SCAN+rVV10": {"on_each_member's_sign": {"agree": 3, "disagree": 0}, "on_each_pair's_order": {"agree": 3, "disagree": 0}, "mean_difference": 0.00667, "mean_absolute_difference_as_percent_of_the_mean_size": 6.0, "mean_absolute_difference_in_changes_between_members_as_percent_of_their_mean_size": 5.8}, "rev-vdW-DF2 against r²SCAN+rVV10": {"on_each_member's_sign": {"agree": 3, "disagree": 0}, "on_each_pair's_order": {"agree": 3, "disagree": 0}, "mean_difference": -0.02, "mean_absolute_difference_as_percent_of_the_mean_size": 7.5, "mean_absolute_difference_in_changes_between_members_as_percent_of_their_mean_size": 5.8}, "RPBE against r²SCAN+rVV10": {"on_each_member's_sign": {"agree": 2, "disagree": 1}, "on_each_pair's_order": {"agree": 2, "disagree": 1}, "mean_difference": -0.0933, "mean_absolute_difference_as_percent_of_the_mean_size": 35.8, "mean_absolute_difference_in_changes_between_members_as_percent_of_their_mean_size": 39.2}, "CCSD(T) on a cluster against r²SCAN+rVV10": {"on_each_member's_sign": {"agree": 1, "disagree": 0, "too_close_to_tell": 1}, "on_each_pair's_order": {"agree": 1, "disagree": 0}, "mean_difference": 0.145, "mean_absolute_difference_as_percent_of_the_mean_size": 74.4, "mean_absolute_difference_in_changes_between_members_as_percent_of_their_mean_size": 2.6}, "ωB97M-V on a cluster against r²SCAN+rVV10": {"on_each_member's_sign": {"agree": 2, "disagree": 0}, "on_each_pair's_order": {"agree": 1, "disagree": 0}, "mean_difference": 0.085, "mean_absolute_difference_as_percent_of_the_mean_size": 43.6, "mean_absolute_difference_in_changes_between_members_as_percent_of_their_mean_size": 7.7}}}]}